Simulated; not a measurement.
{"formula": "HfZrRh2Sb2", "space_group": "R3m", "property": "orbital make-up of the electronic states", "method": {"name": "r²SCAN, with Löwdin's projections of the states", "program": "our DFT code", "known_error": "In our tests on 61 crystals, our DFT code and VASP agreed within 0.05 eV on a centre and 1 point on a share nine times in ten, but another choice of orbitals often changes a share by 10 to 60% of itself, and typically moves a centre by 0.1 eV, or by 0.3 for an early metal's d and 0.7 for a metal's p."}, "notes": ["Our DFT code projects the states on free atoms' orbitals, made orthogonal by Löwdin's method, and our own script averages over energy, so counts and shares are approximate.", "A shell's centre is the mean energy of the middle 80% of its filled states, over all its element's atoms, and its marks are the means around their 10% and 90% points. Its count includes its share of the bonds, so a formally empty shell has one too.", "Energies are from the valence-band top, and states are counted down to −12 eV, or −17 for Hf 5d, Zr 4d, Sb 5s and Sb 5p. A shell may have gaps between its marks, so its centre is a mean and needn't be a level. Weight in a distant band can pull a mark far out, and the centre too.", "The shares of the highest filled and the lowest empty state are means over any states that are degenerate with them. Those within 0.3 eV can differ, since a flatter band nearby can outweigh that state.", "The rest of the states lies in shells that aren't named, such as most elements' outer s, or in no orbital, as between the atoms. Most metals' empty p shells aren't projected on, so their neighbours' counts and shares take in part of that weight.", "These states are calculated without spin–orbit coupling, which would split Hf 5d and Sb 5p.", "The remaining notes are on the crystal's structure and ground state.", "The gap in r²SCAN is typically 20 to 30% too narrow, by our tests."], "structure": {"cell": {"a": 4.441, "c": 21.761}, "sites": [["Hf", "3a", 0, 0, 0], ["Zr", "3a", 0, 0, 0.4999], ["Rh", "3a", 0, 0, 0.1245], ["Rh", "3a", 0, 0, 0.6254], ["Sb", "3a", 0, 0, 0.2504], ["Sb", "3a", 0, 0, 0.7496]], "relaxed_in": "r²SCAN", "starting_structure": "a calculated one from the Alexandria database"}, "values": {"filled_shells": {"Hf 5d": {"electrons_per_atom": 2.9, "centre_eV": -2.37, "lower_mark_eV": -6.3, "upper_mark_eV": -0.5}, "Zr 4d": {"electrons_per_atom": 3.0, "centre_eV": -2.21, "lower_mark_eV": -5.7, "upper_mark_eV": -0.5}, "Rh 4d": {"electrons_per_atom": 8.4, "centre_eV": -2.84, "lower_mark_eV": -4.5, "upper_mark_eV": -1.3}, "Sb 5s": {"electrons_per_atom": 1.5, "centre_eV": -10.07, "lower_mark_eV": -10.6, "upper_mark_eV": -6.6}, "Sb 5p": {"electrons_per_atom": 3.6, "centre_eV": -3.4, "lower_mark_eV": -5.3, "upper_mark_eV": -0.9}}, "shares_within_0.3_eV_of_the_valence_band_top_percent": {"Zr 4d": 38, "Hf 5d": 38, "Sb 5p": 13, "Rh 4d": 5, "the rest": 5}, "shares_within_0.3_eV_of_the_conduction_band_bottom_percent": {"Rh 4d": 34, "Zr 4d": 28, "Hf 5d": 19, "Sb 5p": 14, "Sb 5s": 1, "the rest": 3}, "shares_of_the_highest_filled_state_percent": {"Zr 4d": 43, "Hf 5d": 43, "Sb 5p": 8, "the rest": 6}, "shares_of_the_lowest_empty_state_percent": {"Rh 4d": 39, "Zr 4d": 26, "Hf 5d": 19, "Sb 5p": 13, "the rest": 2}}, "ground_state": {"method": "r²SCAN", "program": "our DFT code", "energy_above_hull_meV_per_atom": 0, "magnetic_order": "none"}, "run_times": {"this_property": ["Our DFT code, r²SCAN single point with density of states (6 atoms, 7×7×7 k-mesh, 15×15×15 k-mesh for the density of states): 26 s on 16 vCPUs (AMD EPYC)."]}}